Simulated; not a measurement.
{"formula": "Cs2NaAlF6", "space_group": "R-3m", "property": "Seebeck coefficient against doping and temperature", "of": {"carriers": "holes"}, "method": {"name": "Boltzmann equation at a constant relaxation time, on HSE06's bands with spin–orbit coupling", "program": "The DFT code and BoltzTraP2 26.3.1", "known_error": "In our only tests with gaps over 1 eV in r²SCAN, on three oxides and TiCoSb, whose gaps reach 2.2 eV, it fell short of all 14 measured coefficients, typically by a third. Our tests had bands that were fitted to HSE06's levels at fewer k-points. Our checks add no k-points between the lines that a note describes, so a value can occasionally be off by several times what they show, above all where many bands cross near an edge, as in a supercell."}, "notes": ["Each mass is that of one parabolic band with as many holes and the same conductivity or Seebeck coefficient.", "The values without an axis are for grains of all orientations side by side.", "While one sign of carrier conducts, the coefficient depends on how the relaxation time changes with energy, and not on its length. The second set of values has scattering in proportion to the density of states, which in doped crystals missed measurements by more, nearly always falling short, and sometimes had the wrong sign.", "Doping only moves the Fermi level in the static crystal's bands, which is crude at 10²¹ per cm³. Phonon drag and polarons are left out, and whether the crystal can be so doped or so heated isn't calculated.", "The remaining notes are on the crystal's structure and ground state.", "The gap of a halide in r²SCAN is typically 25 to 35% too narrow, by our tests."], "caution": "Some of these results are doubtful; see the notes after them.", "values": {"net_doping_per_cm3": [1e+18, 1e+19, 1e+20, 1e+21], "seebeck_coefficient_microvolt_per_K": {"300 K": [782, 584, 385, 185], "600 K": [875, 676, 478, 283], "900 K": [932, 734, 536, 340]}, "seebeck_coefficient_with_scattering_by_density_of_states_microvolt_per_K": {"300 K": [786, 588, 389, 190], "600 K": [869, 671, 473, 277], "900 K": [945, 746, 548, 353]}, "seebeck_coefficient_by_axis_microvolt_per_K": {"a": {"300 K": [782, 583, 384, 183], "600 K": [872, 674, 475, 281], "900 K": [929, 730, 532, 336]}, "c": {"300 K": [786, 587, 389, 194], "600 K": [888, 690, 492, 298], "900 K": [950, 751, 553, 357]}}, "conductivity_over_relaxation_time_1e18_per_ohm_m_s": {"300 K": [0.00076, 0.0076, 0.075, 0.66], "600 K": [0.00042, 0.0042, 0.041, 0.39], "900 K": [0.00032, 0.0032, 0.032, 0.31]}, "conductivity_over_relaxation_time_by_axis_1e18_per_ohm_m_s": {"a": {"300 K": [0.00097, 0.0097, 0.096, 0.85], "600 K": [0.00052, 0.0052, 0.052, 0.49], "900 K": [0.0004, 0.004, 0.04, 0.39]}, "c": {"300 K": [0.00034, 0.0034, 0.034, 0.29], "600 K": [0.0002, 0.002, 0.02, 0.19], "900 K": [0.00017, 0.0017, 0.017, 0.17]}}, "fermi_level_below_the_valence_band_top_eV": {"300 K": [-0.2, -0.14, -0.08, -0.02], "600 K": [-0.45, -0.33, -0.21, -0.09], "900 K": [-0.71, -0.53, -0.35, -0.17]}, "conductivity_mass_in_electron_masses": {"300 K": [37, 37, 37, 42], "600 K": [68, 68, 68, 72], "900 K": [87, 87, 87, 89]}, "seebeck_mass_in_electron_masses": {"300 K": [9.4, 9.3, 9.3, 8.4], "600 K": [9.6, 9.6, 9.6, 9.6], "900 K": [10, 10, 10, 10]}, "highest_power_factor_over_relaxation_time_1e10_W_per_m_K2_s": {"300 K": 2.3, "600 K": 3.1, "900 K": 3.6}, "doping_at_that_power_factor_per_cm3": {"300 K": 8e+20, "600 K": 1e+21, "900 K": 1e+21}, "seebeck_coefficient_at_that_power_factor_microvolt_per_K": {"300 K": 202, "600 K": 283, "900 K": 340}, "gap_of_these_bands_eV": 9.18}, "structure": {"cell": {"a": 6.168, "c": 29.746}, "sites": [["Cs", "6c", 0, 0, 0.128], ["Cs", "6c", 0, 0, 0.2808], ["Na", "6c", 0, 0, 0.402], ["Al", "3a", 0, 0, 0], ["Al", "3b", 0, 0, 0.5], ["F", "18h", 0.1368, 0.8632, 0.4635], ["F", "18h", 0.1411, 0.8589, 0.035]], "relaxed_in": "r²SCAN", "starting_structure": "a measured one from the Crystallography Open Database"}, "ground_state": {"method": "r²SCAN", "program": "dft", "energy_above_hull_meV_per_atom": 0, "magnetic_order": "none"}, "notes_on_the_results": {"notes": ["The holes are so heavy that they may hop rather than move in bands, which the calculation assumes.", "HSE06's levels were calculated at every k-point. A rough fit to them, from r²SCAN's bands, served only to choose the first of those k-points.", "The bands have a gap of 9.18 eV, against a gap of 7.97 eV in r²SCAN with spin–orbit coupling.", "Within 0.3 eV of their top, the valence bands have maxima at a point near k = (0, 0.26, 1.49) (one valley), at Γ (one valley, 0.07 eV lower), at the zone-boundary point k = (0, 0, 1.5) (one valley, 0.12 eV lower), at Γ (one valley, 0.12 eV lower) and further off at other points. Here k is in the reciprocal axes of the conventional cell. Valleys with a barrier of under 15 meV between them count as one. Where two bands cross, the interpolation can make the crossing look like a valley.", "The sums count the calculated bands' states within 1.2 eV of the band edges, with BoltzTraP2's limit on the Fermi function's argument (fd._FD_XMAX) set to 60. For the second set, our script finds the mean squared velocity at each energy in bins of 0.005 meV, on up to eight randomly shifted k-meshes.", "BoltzTraP2 interpolated the bands from 146 k-points that symmetry leaves distinct, and misses further points near the edges by about 1 meV. The crystal's lattice planes lie up to 9.9 Å apart, so each k-point near a band edge was put on a line of 12 across the zone, at right angles to those planes. As a check, the sums were repeated with lines of half as many, and with a Fourier series that is smoother from one line to the next, each time with other random shifts. That changes the given tables of Seebeck coefficients and conductivities by 4% or less, with a coefficient's size taken as at least 86 μV/K and at most 500.", "The highest power factor is sought among the dopings of 10¹⁷ to 10²¹ per cm³ that give the coefficient the carriers' own sign, and leave the Fermi level within 0.5 eV of the gap. At 600 and 900 K it is still rising at one of those limits.", "The remaining notes are on the crystal's structure and ground state.", "Learned potentials relaxed some other structures of this formula and put them higher, and DFT didn't calculate them, so one may still be lower."]}, "run_times": {"this_property": ["r²SCAN+SOC single point with band energies, 4 runs (20 atoms, 32 k-points): from 10 s (bands at 22 k-points) to 37 s (bands at 48 k-points) on 16 vCPUs, summing to 77 s.", "Gaussian-process model of a hybrid's correction to the bands, 3 runs: 1 to 2 s each on 4 vCPUs (AMD EPYC), summing to 4 s.", "HSE06+SOC single point with band energies, 3 runs (20 atoms, 16 k-points, light settings): from 1.7 min to 2.6 min (both of those: bands at 9 k-points) on 32 vCPUs (Intel Xeon), summing to 6.5 min.", "HSE06+SOC single point with band energies, 5 runs (20 atoms, 16 k-points, light settings): from 66 s (bands at 6 k-points) to 11 min (bands at 43 k-points) on 32 vCPUs (Intel Xeon), summing to 31 min.", "BoltzTraP2, band interpolation and Boltzmann transport, 3 runs (20 atoms, 24 bands): from 48 s to 60 s (both of those: 146 irreducible k-points) on 4 vCPUs (AMD EPYC), summing to 2.8 min.", "BoltzTraP2, band interpolation and search for valleys (20 atoms, 24 bands, 60 irreducible k-points): 5 s on 4 vCPUs (AMD EPYC).", "Together these used 20 vCPU-hours."]}}